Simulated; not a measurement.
{"formula": "TlAgFe2Cl8", "space_group": "R-3", "property": "effective masses", "method": {"name": "r²SCAN+U+rVV10 without spin–orbit coupling or phonons, as the bare bands' conductivity masses, averaged over each edge's carriers at 300 K", "program": "The DFT code and BoltzTraP2 26.3.1"}, "notes": ["A carrier's mass is the harmonic mean over directions.", "The distance to the next band is the least at one k-point, among the states within 0.1 eV of the edge.", "The masses are averaged over magnetic domains.", "Spin–orbit coupling on its heavy atoms can change the masses markedly.", "The moments are held in their order, which a real crystal may have lost at 300 K. Another order, even of nearly the same energy, can halve or double a heavy mass.", "These masses can depend strongly on the U, and with the same U two codes differed by a quarter in one of our tests. Real carriers in such a crystal may hop as small polarons, which are left out.", "The remaining notes are on the crystal's structure and ground state.", "In our tests on five chlorides and bromides, the gap in r²SCAN with a U was up to 1.5 eV too narrow.", "r²SCAN+U+rVV10 can choose the wrong magnetic order, or give one to a crystal that really has none."], "caution": "Some of these results are doubtful; see the notes after them.", "values": {"electron_mass_mₑ": 18, "electron_masses_by_direction_mₑ": {"in the ab plane": 13, "along c": 49}, "electron_density_of_states_mass_mₑ": 14, "effective_density_of_conduction_states_at_300_K_per_cm3": 1.3e+21, "distance_to_the_next_conduction_band_of_its_spin_eV": 0.0, "hole_mass_mₑ": 14, "hole_masses_by_direction_mₑ": {"in the ab plane": 12, "along c": 22}, "hole_density_of_states_mass_mₑ": 14, "effective_density_of_valence_states_at_300_K_per_cm3": 1.3e+21, "distance_to_the_next_valence_band_of_its_spin_eV": 0.0}, "structure": {"cell": {"a": 6.314, "c": 26.577}, "sites": [["Tl", "3a", 0, 0, 0], ["Ag", "3b", 0, 0, 0.5], ["Fe", "6c", 0, 0, 0.2505], ["Cl", "6c", 0, 0, 0.3334], ["Cl", "18f", -0.0106, 0.343, 0.4409]], "relaxed_in": "r²SCAN+U+rVV10 (U = 2.5 eV on Fe)", "starting_structure": "a calculated one from the Alexandria database"}, "ground_state": {"method": "r²SCAN+U+rVV10", "program": "dft", "energy_above_hull_meV_per_atom": 8, "magnetic_order": "antiferromagnetic"}, "notes_on_the_results": {"notes": ["The magnetic cell is twice as large as the crystal's primitive cell. That folds the bands, so the next band can be the same one, brought from another wavevector."], "on_the_method": {"known_error": "We have no test on magnets or on bands as narrow as its electrons' and holes', whose masses depend strongly on the functional and the U, and whose real carriers often hop as small polarons."}}, "run_times": {"this_property": ["r²SCAN+U+rVV10 single point with band energies, 6 runs (24 atoms, 100 k-points, spin-polarised): from 66 s (bands at 2 k-points) to 6.0 min (bands at 320 k-points) on 16 vCPUs (Intel Xeon), summing to 20 min.", "BoltzTraP2, band interpolation and Boltzmann transport (24 atoms, 28 bands, 437 irreducible k-points): 8 s on 4 vCPUs (Intel Xeon).", "Together these used 5.3 vCPU-hours."]}}